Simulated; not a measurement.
{"formula": "Hg4TeS3", "space_group": "Pmn2_1", "property": "relaxed structure and formation energy", "method": {"name": "r²SCAN+rVV10", "program": "our DFT code", "known_error": "On compounds with a large volume per atom in our tests, it missed measured formation enthalpies by 0.06 eV per atom and volumes by 1.7% on average. Its competing phases and elements may have used any of our builds. Put on one zero, their energies agreed within 0.13 meV per atom in nine of ten, but about one magnetic run in fifty ended in another state."}, "notes": ["A learned potential took the relaxation's first steps, and DFT finished it. No distortion of lower symmetry was looked for, except any that an order of spins or orbitals brings, so the crystal may be unstable against one.", "The values with spin–orbit coupling rest on a further run, with no atom moved. All the others leave it out. In our tests on six compounds, our DFT code and VASP differed by 0.01 eV per atom on average in the coupling's effect on the formation energy.", "The hull is built from a list of measured and predicted phases of these elements, in the same method. Most of those were relaxed by a learned potential and then loosely by DFT, which in a few left the potential's cell as it was.", "A label such as Hg1 counts that element's sites, in the structure's order.", "The formation energy is relative to solid Hg, trigonal Te and orthorhombic S₈.", "Our list of phases has no other structure of this formula, so none was compared."], "caution": "Some of these results are doubtful; see the notes after them.", "values": {"formation_energy_eV_per_atom": -0.176, "energy_above_hull_meV_per_atom": 46, "cohesive_energy_eV_per_atom": 2.01, "band_gap_eV": 0.0, "states_at_fermi_level_per_eV_per_atom": 0.004, "unenhanced_sommerfeld_coefficient_mJ_per_K2_per_mol_of_atoms": 0.009, "density_g_per_cm3": 7.7, "volume_Å3_per_atom": 27.67, "magnetic_order": "none", "formation_energy_with_spin_orbit_eV_per_atom": -0.188, "band_gap_with_spin_orbit_eV": 0.0, "states_at_fermi_level_with_spin_orbit_per_eV_per_atom": 0.001, "dimensions_of_bonding": 3, "is_polar": true, "nearest_neighbours_Å": {"Hg–S": 2.54, "Hg–Te": 2.8}, "neighbours": {"Hg1": "3 S (1 at 2.54 and 2 at 2.59 Å) and 1 Te at 2.82 Å [HgS₃Te tetrahedron, angles 103 to 116°]", "Hg2": "3 S (2 at 2.57 and 1 at 2.58 Å) and 1 Te at 2.80 Å [HgS₃Te tetrahedron, angles 106 to 115°]", "Hg3": "3 S (1 at 2.55, 1 at 2.56 and 1 at 2.57 Å) and 1 Te at 2.80 Å [HgS₃Te tetrahedron, angles 106 to 115°]", "Te": "4 Hg (3 at 2.80 and 1 at 2.82 Å)", "S1": "4 Hg (1 at 2.54, 2 at 2.56 and 1 at 2.58 Å)", "S2": "4 Hg (1 at 2.55, 2 at 2.57 and 1 at 2.59 Å)"}, "lowest_mixture_of_other_formulas": [{"formula": "HgS", "space_group": "P3_221", "share_of_atoms": 0.75, "formation_energy_eV_per_atom": -0.242, "structure_is_from": "the Materials Project"}, {"formula": "HgTe", "space_group": "F-43m", "share_of_atoms": 0.25, "formation_energy_eV_per_atom": -0.161, "structure_is_from": "the Materials Project"}], "energy_above_that_mixture_meV_per_atom": 46}, "structure": {"cell": {"a": 8.534, "b": 7.395, "c": 7.014}, "sites": [["Hg", "2a", 0, 0.1493, 0], ["Hg", "2a", 0, 0.8071, 0.4663], ["Hg", "4b", 0.2368, 0.656, 0.9555], ["Te", "2a", 0, 0.1641, 0.5985], ["S", "2a", 0, 0.8191, 0.0993], ["S", "4b", 0.2459, 0.3345, 0.0929]], "relaxed_in": "r²SCAN+rVV10", "before_relaxation": {"source": "a calculated one from the Alexandria database", "space_group": "Pmn2_1", "cell": {"a": 8.695, "b": 7.539, "c": 7.123}, "sites": [["Hg", "2a", 0, 0.1555, 0], ["Hg", "2a", 0, 0.8077, 0.4672], ["Hg", "4b", 0.2367, 0.6562, 0.9628], ["Te", "2a", 0, 0.1632, 0.5993], ["S", "2a", 0, 0.823, 0.0999], ["S", "4b", 0.2474, 0.3349, 0.0972]]}}, "notes_on_the_results": {"notes": ["The states at the Fermi level are averaged over about 0.1 eV. The mesh of k-points doesn't resolve so few, so they and the Sommerfeld coefficient are only rough.", "Through its 1 Te and 3 S, each Hg shares corners with 12 Hg (Hg–S/Te–Hg 104 to 112°).", "The relaxed crystal is itself among the listed phases, one from Alexandria.", "No lower state came from starting with parallel spins.", "Any gap is under 0.05 eV, as the valence and conduction bands touch or nearly do. They are at most 0.01 eV apart.", "With spin–orbit coupling any gap is at most 0.04 eV.", "Its bands, in r²SCAN+rVV10, touch or overlap only slightly, and that functional can close a real gap."]}, "run_times": {"relaxation_and_ground_state": ["The learned potential PET-MAD, first guess at the structure, which DFT may not use (16 atoms): 11 s on 4 vCPUs (Intel Xeon).", "Our DFT code, r²SCAN+rVV10 single point, 2 runs (16 atoms): 34 s (80 k-points, light settings) and 36 s (24 k-points, spin-polarised) on 4 vCPUs (AMD EPYC).", "Our DFT code, r²SCAN+rVV10 single point, 3 runs (16 atoms): from 15 s (80 k-points, spin-polarised, light settings) to 24 s (200 k-points) on 16 vCPUs (AMD EPYC), summing to 56 s.", "Our DFT code, r²SCAN+rVV10 relaxation (16 atoms, 96 k-points, 5 steps): 27 s on 16 vCPUs (AMD EPYC).", "Our DFT code, r²SCAN+rVV10 single point with band energies, 3 runs (16 atoms, 120 k-points): from 17 s (bands at 4 k-points) to 51 s (bands at 126 k-points) on 16 vCPUs (AMD EPYC), summing to 86 s.", "Our DFT code, r²SCAN+rVV10 single point with density of states (16 atoms, 54 k-points, 432-point k-mesh for the density of states): 34 s on 16 vCPUs (AMD EPYC).", "Our DFT code, r²SCAN+rVV10+SOC single point with density of states (16 atoms, 54 k-points, 432-point k-mesh for the density of states): 5.3 min on 16 vCPUs (AMD EPYC).", "Our DFT code, r²SCAN+rVV10+SOC single point with band energies (16 atoms, 54 k-points, bands at 12 k-points): 52 s on 16 vCPUs (AMD EPYC).", "Together these used 2.6 vCPU-hours."]}}